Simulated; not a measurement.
{"formula": "Na4SeO5", "space_group": "P-1", "property": "Bader charges", "method": {"name": "r²SCAN, with Bader's analysis of the density", "program": "our DFT code", "known_error": "In our tests on over 100 crystals, our DFT code's and VASP's mean charges of an element differed by 0.01 e in the median, and by about 0.3 e at most, in perchlorates, where our DFT code's match a calculation with all the electrons."}, "notes": ["Sites are numbered by element in the order of the structure's list, and are given only where an element's atoms differ by 0.05 e or more.", "A Bader charge is not an oxidation state: in a salt it's usually smaller, and in an alloy it also counts how the atoms share the space.", "Our own script averages the atoms' charges, and gives any maximum of the density on a bond between two like atoms of a non-metal or metalloid to those atoms.", "The remaining notes are on the crystal's structure and ground state.", "The gap in r²SCAN is typically 20 to 30% too narrow, by our tests."], "caution": "The crystal's structure or ground state is in some doubt; see the notes after the results.", "values": {"mean_charges_e": {"Na": 0.87, "Se": 2.77, "O": -1.25}, "charges_of_unlike_sites_e": {"O1": -1.23, "O2": -1.29, "O3": -1.26, "O4": -1.26, "O5": -1.26, "O6": -1.24, "O7": -1.28, "O8": -1.24, "O9": -1.22, "O10": -1.24}, "mean_basin_volumes_Å3": {"Na": 8.2, "Se": 7.9, "O": 16.0}}, "structure": {"cell": {"a": 5.561, "b": 9.82, "c": 9.828, "alpha": 113.35, "beta": 96.34, "gamma": 95.92}, "sites": [["Na", "1a", 0, 0, 0], ["Na", "1h", 0.5, 0.5, 0.5], ["Na", "2i", 0.0015, 0.3982, 0.6009], ["Na", "2i", 0.0064, 0.8083, 0.2002], ["Na", "2i", 0.2372, 0.5497, 0.9358], ["Na", "2i", 0.2482, 0.9422, 0.5432], ["Na", "2i", 0.2687, 0.3581, 0.1544], ["Na", "2i", 0.2791, 0.1643, 0.3622], ["Na", "2i", 0.4949, 0.9009, 0.0956], ["Se", "2i", 0.2139, 0.7797, 0.755], ["Se", "2i", 0.484, 0.2952, 0.7335], ["O", "2i", 0.0523, 0.3511, 0.3422], ["O", "2i", 0.1186, 0.9464, 0.7719], ["O", "2i", 0.1355, 0.7738, 0.9263], ["O", "2i", 0.208, 0.6088, 0.1907], ["O", "2i", 0.2097, 0.1906, 0.6035], ["O", "2i", 0.3257, 0.7288, 0.5839], ["O", "2i", 0.3825, 0.318, 0.8982], ["O", "2i", 0.4001, 0.8773, 0.3167], ["O", "2i", 0.412, 0.4539, 0.7081], ["O", "2i", 0.4773, 0.157, 0.1521]], "relaxed_in": "r²SCAN", "starting_structure": "a calculated one from the Materials Project"}, "ground_state": {"method": "r²SCAN", "program": "our DFT code", "energy_above_hull_meV_per_atom": 0, "magnetic_order": "none"}, "notes_on_the_results": {"notes": ["The remaining notes are on the crystal's structure and ground state.", "Learned potentials relaxed some other structures of this formula and put them higher, and DFT didn't calculate them, so one may still be lower."]}, "run_times": {"this_property": ["Our DFT code, r²SCAN single point with Bader charges (40 atoms, 96 k-points): 39 s on 16 vCPUs (AMD EPYC)."]}}